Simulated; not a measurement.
{"formula": "CaAl12O19", "space_group": "P6_3/mmc", "property": "refractive index and optical absorption", "method": {"name": "r²SCAN by independent particles, moved to HSE06's gap, without excitons, local fields, phonons or spin–orbit coupling", "program": "dft", "known_error": "In our tests on 54 crystals with direct gaps over 1.2 eV, it missed the refractive index measured below the gap by 3% on average, while Abbe numbers were about a quarter too high, and absorption near the edge was often only half the measured."}, "notes": ["The onsets share the error of HSE06's gap. In our tests on 19 crystals other than halides to which it gave over 6 eV, HSE06 missed the measured gap, mostly an edge of absorption, by 0.65 eV on average, and was usually too narrow.", "The remaining notes are on the crystal's structure and ground state.", "The gap in r²SCAN is typically 20 to 30% too narrow, by our tests."], "structure": {"cell": {"a": 5.562, "c": 21.818}, "sites": [["Ca", "2c", "1/3", "2/3", 0.25], ["Al", "2a", 0, 0, 0], ["Al", "2b", 0, 0, 0.25], ["Al", "4f", "1/3", "2/3", 0.5283], ["Al", "4f", "1/3", "2/3", 0.6912], ["Al", "12k", 0.1683, 0.3366, 0.1095], ["O", "4e", 0, 0, 0.1502], ["O", "4f", "1/3", "2/3", 0.0546], ["O", "6h", 0.8184, 0.6368, 0.25], ["O", "12k", 0.155, 0.31, 0.5523], ["O", "12k", 0.4966, 0.9932, 0.1494]], "relaxed_in": "r²SCAN", "starting_structure": "a calculated one from the Materials Project"}, "values": {"refractive_index_at_long_wavelengths": 1.71, "electronic_permittivity": 2.94, "refractive_index_at_589_nm": 1.73, "refractive_index_at_589_nm_by_polarisation": {"across c": 1.73, "along c": 1.72}, "birefringence_at_long_wavelengths": 0.007, "birefringence_at_589_nm": 0.007, "abbe_number": 77, "onset_of_direct_absorption_at_1_per_μm_eV": 6.94, "onset_above_band_gap_eV": 0.55, "onset_of_direct_absorption_at_10_per_μm_eV": 7.58, "direct_absorption_at_589_nm_per_μm": 0, "efficiency_of_an_ideal_solar_cell_0.5_μm_thick_by_direct_absorption_percent": 0.0}, "measured": ["Measured: refractive index 1.7 (single crystal, approximate, 1-2% Nd).", "Measured: refractive index 1.757 (hexagonal, at 589 nm, in the basal plane).", "Measured: refractive index 1.752 (single crystal, at 589 nm, along c).", "Measured: refractive index 1.75 (hexagonal, at 589 nm, along c, very little SiO2, TiO2 and Fe2O3 impurity).", "Measured: refractive index 1.765 (single crystal, at 589 nm, in the basal plane, about 3 wt% Ti, Fe, Si, Mg oxide impurities).", "Measured: refractive index 1.75 (hexagonal, at 589 nm, along c)."], "ground_state": {"method": "r²SCAN", "program": "dft", "energy_above_hull_meV_per_atom": 2, "magnetic_order": "none"}, "notes_on_the_results": {"notes": ["Every transition is moved up by 0.97 eV, which makes the least direct gap 6.39 eV, as in HSE06. That is also its band gap.", "The transition across r²SCAN's least direct gap, at Γ, is forbidden or nearly so: its Kane energy 2|p|²/m is under 0.01 eV. The first transition at that point whose mean Kane energy is 1 eV or more lies 0.50 eV higher.", "Direct absorption that is under 1 per μm, but can still matter in a thick piece, begins at the least direct gap of 6.39 eV.", "Some polarisation reaches 1 per μm at 6.89 eV, and at 7.28 eV all of them do, a spread of 0.39 eV. By axis, it is first reached at 7.28 eV across c and 6.89 eV along c.", "Up to 13 eV, the mean ε₂, smoothed, has a peak of 2.2 at 8.9 eV."]}, "run_times": {"this_property": ["HSE06 single point (64 atoms, 16 k-points): 1.9 min on 16 vCPUs (AMD EPYC).", "r²SCAN single point with independent-particle optics, 2 runs (64 atoms, 50 k-points): 28 s (1 k-point for the optics, 111 empty bands) and 14 min (157 empty bands) on 16 vCPUs.", "Together these used 4.3 vCPU-hours."]}}